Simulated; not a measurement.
{"formula": "LaTiO2N", "space_group": "P1", "property": "band gap", "method": {"name": "HSE06, without phonons or spin–orbit coupling, but for the values that name the coupling", "program": "dft", "known_error": "In our tests on 150 semiconductors to which it gave 1 to 4 eV, HSE06 missed the measured gap by 0.3 eV on average, and was up to about 1 eV too narrow in ionic ones."}, "notes": ["Coordinates of k are in the reciprocal axes of the conventional cell."], "structure": {"cell": {"a": 5.589, "b": 5.604, "c": 7.863, "alpha": 89.87, "beta": 89.88, "gamma": 88.98}, "sites": [["La", "1a", 0, 0, 0], ["La", "1a", 0.0037, 0.9974, 0.4745], ["La", "1a", 0.495, 0.4955, 0.4725], ["La", "1a", 0.4972, 0.4913, 0.0036], ["Ti", "1a", -0.0016, 0.5002, 0.7458], ["Ti", "1a", 0.5023, 0.9956, 0.7341], ["Ti", "1a", 0.5106, 0.9865, 0.2393], ["Ti", "1a", 0.9926, 0.5045, 0.2356], ["O", "1a", 0.0514, 0.4282, 0.4814], ["O", "1a", 0.2447, 0.757, 0.7124], ["O", "1a", 0.2471, 0.229, 0.183], ["O", "1a", 0.2711, 0.2499, 0.7762], ["O", "1a", 0.4622, 0.0512, 0.4854], ["O", "1a", 0.5413, 0.9355, 0.9708], ["O", "1a", 0.7419, 0.7328, 0.6766], ["O", "1a", 0.7669, 0.2232, 0.7341], ["N", "1a", 0.2648, 0.7326, 0.2385], ["N", "1a", 0.743, 0.2484, 0.2198], ["N", "1a", 0.7603, 0.7512, 0.279], ["N", "1a", 0.9696, 0.5432, 0.9729]], "relaxed_in": "r²SCAN", "starting_structure": "a calculated one from the Alexandria database"}, "values": {"band_gap_eV": 1.51, "gap_type": "direct", "valence_top_at": "zone-boundary point k = (0, 0, 0.5)", "conduction_bottom_at": "zone-boundary point k = (0, 0, 0.5)", "least_direct_gap_eV": 1.51, "band_gap_with_spin_orbit_eV": 1.51}, "ground_state": {"method": "r²SCAN", "program": "dft", "energy_above_hull_meV_per_atom": 28, "band_gap_eV": 0.69, "magnetic_order": "none"}, "notes_on_the_results": {"notes": ["The conduction bands are as low at Γ, to within 0.01 eV.", "Spin–orbit coupling doesn't change the gap in r²SCAN on this structure, and so is taken not to change HSE06's.", "The remaining notes are on the crystal's structure and ground state.", "The crystal lies 28 meV per atom above another structure of this formula, one from the Materials Project in space group I2_12_12_1."]}, "run_times": {"this_property": ["HSE06 single point with band energies (20 atoms, 64 k-points, bands at 1 k-point): 54 s on 16 vCPUs (Intel Xeon).", "r²SCAN+SOC single point with band energies (20 atoms, 64 k-points, with a search for the band edges over many further k-points): 3.1 min on 16 vCPUs (Intel Xeon).", "Together these used 65 vCPU-minutes.", "Of these, the runs added for a study of the band edges with spin–orbit coupling (methods run: r²SCAN+SOC) used 50 vCPU-minutes.", "A calculation may also rest on runs that weren't added for it."]}}